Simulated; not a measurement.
{"formula": "Ta6Mo5Co", "space_group": "Immm", "property": "magnetic moments under pressure", "method": {"name": "r²SCAN, from cells of slightly less and more volume with the shape and atoms relaxed, at 0 K", "program": "dft", "known_error": "In our tests of r²SCAN on three strongly magnetic metals, the net moment's fall with pressure was within 12% of the measured one in two of them, but three times too small in YFe₂, and in 29 crystals whose d ln m/d ln V was 1 or more, another meta-GGA found no magnetic order in half, and typically differed by a factor of two in the rest."}, "notes": ["The values leave out spin–orbit coupling.", "The remaining notes are on the crystal's structure and ground state.", "r²SCAN puts the magnetic metals Cr, Fe and Co too low in energy beside many of their compounds, so one that has been made can seem unstable, most of all where that element is among its competing phases.", "r²SCAN can give a metal moments that are too large, or that the real one lacks, and can choose the wrong order."], "structure": {"cell": {"a": 4.509, "b": 6.386, "c": 13.577}, "sites": [["Ta", "4g", 0, 0.2507, 0], ["Ta", "8l", 0, 0.2498, 0.3342], ["Mo", "2b", 0, 0.5, 0.5], ["Mo", "4i", 0, 0, 0.1669], ["Mo", "4j", 0.5, 0, 0.3363], ["Co", "2c", 0.5, 0.5, 0]], "relaxed_in": "r²SCAN", "starting_structure": "a calculated one from the Alexandria database"}, "values": {"log_moment_slope_with_log_volume": 2.78, "hydrostatic_bulk_modulus_GPa": 232}, "ground_state": {"method": "r²SCAN", "program": "dft", "energy_above_hull_meV_per_atom": 21, "magnetic_order": "antiferromagnetic"}, "notes_on_the_results": {"notes": ["With 2% less and more volume (steps of 0.02 in ln V), and the shape and atoms relaxed, in the same magnetic order, the pressure changes by +4.82 and −4.45 GPa, which is a bulk modulus of 232 GPa. Each 1% of volume changes a by 0.33%, b by 0.33% and c by 0.34%.", "The integral of the spin density's size, which is 0.16 μB per atom, changes by −5.67% when squeezed and by +5.43% when stretched, so d ln m/d ln V is 2.78."]}, "run_times": {"this_property": ["r²SCAN relaxation in a fixed cell, 7 runs (24 atoms, 240 k-points, spin-polarised): from 83 s to 3.8 min (both of those: 3 steps) on 16 vCPUs, summing to 19 min."]}}